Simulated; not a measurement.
{"formula": "La3Pd3Te4", "space_group": "I-43d", "property": "electric field gradients and quadrupole couplings", "method": {"name": "r²SCAN+rVV10", "program": "our DFT code", "known_error": "In our tests on 74 crystals, 83 quadrupole couplings of various elements lay typically 10% from the measured ones, and within 25% four times in five, though small ones can be far off."}, "notes": ["The gradients are for atoms at rest. Vzz is the tensor's principal value of largest size. A coupling is the size of eQVzz/h, for the isotope's tabulated quadrupole moment Q (Stone, IAEA, INDC(NDS)-0833, 2021).", "Spin–orbit coupling is left out, which can move the gradients at and beside Te. In our tests it moved some heavy elements' by next to nothing, and Bi's in Bi₂Se₃ by over half.", "The gradient at Pd is what is left of large parts that cancel. In our repeats of gradients over 0.3 × 10²¹ V/m² that passed our other checks, our DFT code's and VASP's sizes differed by over a quarter at 3 of 36 sites of Pd and 12 of 55 of Pt."], "caution": "Some of these results are doubtful; see the notes after them.", "values": {"sites": {"La": {"Vzz_1e21_V_per_m2": 4.47, "asymmetry": 0.0, "Vzz_axis": "along ⟨100⟩", "isotope": "139La", "quadrupole_coupling_size_MHz": 22.3, "highest_NQR_line_MHz": 4.77}, "Pd": {"Vzz_1e21_V_per_m2": -2.81, "asymmetry": 0.0, "isotope": "105Pd", "quadrupole_coupling_size_MHz": 44.8, "highest_NQR_line_MHz": 13.5}, "Te": {"Vzz_1e21_V_per_m2": -17.6, "asymmetry": 0.0}}}, "structure": {"cell": {"a": 10.037}, "sites": [["La", "12a", 0.375, 0, 0.25], ["Pd", "12b", 0.875, 0, 0.25], ["Te", "16c", 0.0817, 0.0817, 0.0817]], "relaxed_in": "r²SCAN+rVV10", "starting_structure": "a calculated one from the Alexandria database"}, "ground_state": {"method": "r²SCAN+rVV10", "program": "our DFT code", "energy_above_hull_meV_per_atom": 5, "magnetic_order": "none"}, "notes_on_the_results": {"notes": ["Among the atoms of La, Vzz lies along 3 different directions.", "At Pd and Te, a coarser mesh of k-points may change the gradient by up to a quarter, or by 0.04 × 10²¹ V/m² where it is small."]}, "run_times": {"this_property": ["Our DFT code, r²SCAN+rVV10 single point with electric field gradients, 2 runs (20 atoms): 16 s (6×6×6 k-mesh) and 31 s (8×8×8 k-mesh) on 16 vCPUs (AMD EPYC)."]}}